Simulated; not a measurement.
{"material": "amorphous SiO₂/largely crystalline HfO₂ with an oxide layer of 75% Tb and 25% Ca", "family": "dipole layers between amorphous silica and largely crystalline hafnia", "design": {"dopant": "Tb", "codopant": "Ca", "share": 25}, "added_cations_1e14_per_cm2": {"Ca": 1.81, "Tb": 5.44}, "method": "Learned potentials made this structure. NEP89 quenched the two films, and PET-MAD relaxed them, and then, with every mass set to 25 u, melted the middle of the stack at 5000 K, held it at 3200 K for 4.5 ps, cooled it to 1400 K in 9 ps and then to 100 K, and relaxed it. r²SCAN in our DFT code at 500 eV (PAW, Γ point, dipole correction) then relaxed it for up to 12 steps, towards 0.12 eV/Å. Atoms tagged 0 stayed where the potentials put them, and those tagged 2 moved as one body. The undoped stacks' and crystalline oxides' values were calculated beforehand in our DFT code, with the same PAW files. A threshold shift is the vacuum step of a blank, which is the same stack with a layer of HfO₂, less this stack's. The learned potential is poor for open 4f shells, so it melted Y in place of Tb, and only the DFT relaxation tells the two apart. There Tb is trivalent, with its 4f electrons held in the core, so their levels are left out of the gap.", "check_against_measurements": "This method missed its check: for six elements, differences between mean shifts were 0.32 V off, where 0.25 was allowed and predicting no change gives 0.44. That supports a large change's direction, and not its size. The other quantities are unchecked. No measured shift was compared for Ca. No measured shift was compared for Tb.", "limits": "There is no silicon channel, gate metal or fixed charge, and the layer was put at the interface by hand. The potentials have no explicit long-range electrostatics. PET-MAD's energies favour large dipoles more than r²SCAN's do, so it probably exaggerates differences between layers. The slab's free faces can set its gap. The melt's height is fixed by an assumed volume for each oxide, which the added thickness mostly repeats.", "note": "This is one small glass. Its step scatters from glass to glass by 0.6 to 1.2 V, depending on the layer, so only the mean of many is a prediction. A state's shares are as our DFT code divides it among the atoms, and another division would give other shares.", "caution": "Some of these results are doubtful; see the notes after them.", "zero_of_the_shifts": "The blank only adds HfO₂ to HfO₂, which should shift nothing, yet its vacuum step lies 0.26 ± 0.05 V from that of the stack with no layer, for an unknown cause. So the zero of these shifts is unsure by about that much, and those from the blank were mostly more negative than the measured ones.", "threshold_shift_of_all_cells_V": {"mean": -0.544, "standard_error": 0.074, "cells": 127, "mean_from_the_stack_with_no_layer": -0.282}, "r2SCAN": {"vacuum_step_hafnia_less_silica_eV": -1.676, "slab_gap_eV": 3.624, "highest_filled_state_shares": {"O": 0.95, "Si": 0.03, "Hf": 0.01, "Tb": 0.0, "Ca": 0.01}, "lowest_empty_state_shares": {"O": 0.4, "Si": 0.0, "Hf": 0.6, "Tb": 0.0, "Ca": 0.0}, "threshold_shift_V": 0.76, "largest_force_left_eV_per_angstrom": 0.113, "dopants": {"Ca": {"effective_coordination_number": 5.19, "oxygen_bond_angstrom": 2.361, "share_of_its_oxygens_on_Si": 0.27, "share_of_its_oxygens_on_Hf": 0.64}, "Tb": {"effective_coordination_number": 5.56, "oxygen_bond_angstrom": 2.306, "share_of_its_oxygens_on_Si": 0.38, "share_of_its_oxygens_on_Hf": 0.62}}, "Si_O_Si_bridges": 43, "oxygens_on_one_Si": 10, "O_O_bonds": 0}, "structure_from_the_learned_potentials": {"cell_angstrom": [10.5, 10.5, 30.0], "elements": "O O O O O O O O O O Si O O Si O Si O Si Si Si O O Si O Si Si O O O O O O O O O Si Si Si Si O O O O Si Si Si Si O O O O O O Si O Si Si Si O Si Si O O O Si O O O O O O O O O Hf O O Hf O O O O Hf Hf O Hf Hf O O O O O O O Hf Hf Hf O O O Hf O O O O Hf O O O O O Hf Hf O O O O Hf O O O Hf Hf O O Hf Hf O O O Hf O Hf O O Hf Hf O Hf O Hf O O O O O Tb O O Tb O O Ca O Tb O Tb O Ca Tb Tb O O", "tags": "1111110101100110011011001100011111101000000011001010110101000101010000002122121222221111211211111221122111122212122222112121221122222111112122111111111111111111111", "positions_angstrom": [[4.069, 5.911, 10.877], [6.896, 6.521, 13.177], [8.504, 9.992, 10.647], [0.455, 10.427, 11.201], [10.005, 3.795, 10.678], [0.129, 7.094, 16.468], [4.453, 9.65, 7.178], [7.293, 9.155, 12.757], [8.537, 1.467, 6.73], [9.092, 5.98, 11.762], [3.186, 5.29, 12.122], [7.376, 3.233, 5.417], [0.946, 4.693, 7.419], [4.269, 3.19, 14.001], [7.715, 3.99, 13.085], [6.876, 3.673, 9.34], [5.668, 2.308, 6.942], [7.313, 2.507, 13.638], [1.087, 3.42, 10.832], [7.638, 4.477, 6.458], [7.531, 4.684, 10.367], [6.979, 2.118, 9.815], [7.037, 1.801, 6.202], [3.736, 7.984, 9.237], [1.121, 0.72, 12.462], [9.979, 10.151, 9.974], [4.227, 7.091, 6.831], [0.634, 2.072, 7.01], [2.06, 8.692, 7.312], [5.964, 0.171, 11.072], [4.447, 4.175, 15.301], [1.844, 4.746, 11.343], [7.824, 1.19, 12.723], [1.357, 2.241, 11.884], [8.412, 6.216, 16.791], [10.15, 5.696, 7.442], [8.213, 5.561, 13.083], [1.544, 3.213, 7.748], [5.978, 0.838, 9.589], [6.539, 0.26, 5.825], [0.088, 8.867, 9.144], [5.784, 6.479, 8.807], [7.687, 3.846, 7.956], [4.573, 2.698, 8.068], [6.192, 7.914, 12.674], [4.828, 7.033, 10.03], [0.469, 8.68, 7.562], [9.09, 5.178, 6.317], [8.835, 8.35, 15.002], [5.279, 3.87, 8.982], [4.983, 8.326, 13.631], [10.352, 9.984, 6.786], [4.015, 3.944, 12.61], [7.436, 10.411, 11.757], [9.738, 0.863, 8.917], [9.234, 6.942, 15.568], [5.798, 6.813, 7.2], [9.112, 5.104, 10.386], [4.536, 1.378, 9.023], [9.944, 0.983, 7.316], [3.575, 8.362, 7.648], [9.156, 5.764, 14.405], [6.461, 5.6, 6.371], [3.24, 2.029, 14.416], [6.073, 9.755, 7.041], [5.68, 2.314, 13.71], [9.519, 5.755, 8.935], [6.605, 8.215, 6.889], [3.15, 3.108, 7.407], [6.627, 10.364, 8.457], [1.504, 2.949, 9.335], [10.481, 7.232, 7.045], [4.655, 1.364, 22.766], [9.887, 5.327, 20.981], [1.153, 8.085, 24.156], [1.15, 9.339, 22.572], [3.636, 9.769, 15.982], [6.402, 5.501, 23.055], [7.658, 10.31, 18.695], [1.155, 6.614, 22.768], [6.401, 4.126, 24.526], [8.149, 9.341, 22.573], [9.902, 5.502, 23.055], [4.655, 2.834, 24.157], [2.916, 7.106, 17.16], [0.943, 4.014, 20.516], [2.984, 1.22, 18.91], [9.871, 2.728, 20.567], [8.152, 6.616, 22.765], [1.098, 5.156, 18.796], [2.922, 10.481, 20.911], [1.156, 4.088, 22.576], [3.123, 7.916, 20.257], [6.366, 0.025, 20.939], [2.724, 6.372, 18.945], [1.308, 9.221, 20.388], [4.723, 3.348, 17.172], [2.904, 1.686, 24.583], [2.902, 4.127, 24.534], [1.8, 2.367, 19.866], [8.242, 3.839, 20.437], [9.898, 1.687, 24.583], [2.904, 6.937, 24.583], [6.428, 5.325, 20.788], [8.046, 2.276, 15.048], [5.47, 9.79, 16.837], [8.015, 2.463, 18.721], [6.402, 9.377, 24.531], [8.153, 1.369, 22.757], [4.653, 6.616, 22.764], [2.875, 2.174, 17.186], [9.9, 0.251, 23.056], [4.839, 4.156, 20.502], [6.401, 6.935, 24.582], [9.902, 6.937, 24.581], [4.659, 9.34, 22.571], [4.65, 4.089, 22.574], [2.902, 0.251, 23.055], [0.905, 7.76, 19.027], [6.218, 8.014, 20.105], [1.152, 1.364, 22.772], [4.696, 9.166, 20.51], [4.654, 8.085, 24.155], [9.931, 10.012, 20.662], [2.903, 9.378, 24.524], [8.153, 2.835, 24.152], [6.412, 1.387, 19.224], [4.535, 2.572, 19.259], [8.153, 4.093, 22.57], [6.407, 1.684, 24.58], [8.152, 8.086, 24.157], [9.901, 4.129, 24.527], [6.405, 0.249, 23.055], [2.897, 5.059, 20.895], [1.563, 10.266, 18.656], [9.935, 6.402, 18.378], [7.982, 9.17, 20.28], [8.632, 7.636, 19.204], [1.153, 2.837, 24.16], [6.441, 10.299, 15.258], [2.904, 5.499, 23.06], [9.898, 9.378, 24.528], [8.593, 4.938, 18.799], [5.782, 7.877, 17.075], [2.459, 10.455, 12.896], [5.784, 7.818, 11.092], [1.546, 8.852, 16.866], [4.369, 5.162, 18.711], [6.348, 4.433, 17.296], [8.374, 3.663, 16.822], [6.472, 2.784, 20.743], [0.12, 10.453, 16.296], [4.185, 6.709, 15.152], [10.328, 2.764, 16.922], [1.195, 1.765, 15.631], [4.693, 10.342, 18.842], [8.755, 10.457, 14.863], [2.977, 6.206, 13.387], [9.99, 1.267, 18.705], [6.655, 6.412, 18.404], [4.3, 10.489, 13.928], [5.747, 1.631, 17.232], [0.111, 0.877, 13.742]]}, "structure_after_r2SCAN": {"cell_angstrom": [10.5, 10.5, 30.0], "elements": "O O O O O O O O O O Si O O Si O Si O Si Si Si O O Si O Si Si O O O O O O O O O Si Si Si Si O O O O Si Si Si Si O O O O O O Si O Si Si Si O Si Si O O O Si O O O O O O O O O Hf O O Hf O O O O Hf Hf O Hf Hf O O O O O O O Hf Hf Hf O O O Hf O O O O Hf O O O O O Hf Hf O O O O Hf O O O Hf Hf O O Hf Hf O O O Hf O Hf O O Hf Hf O Hf O Hf O O O O O Tb O O Tb O O Ca O Tb O Tb O Ca Tb Tb O O", "tags": "1111110101100110011011001100011111101000000011001010110101000101010000002122121222221111211211111221122111122212122222112121221122222111112122111111111111111111111", "positions_angstrom": [[4.026, 5.886, 10.802], [6.964, 6.454, 13.167], [8.47, 9.888, 10.54], [0.387, 10.431, 11.192], [9.98, 3.758, 10.665], [0.36, 7.035, 16.265], [4.453, 9.65, 7.178], [7.337, 9.081, 12.679], [8.537, 1.467, 6.73], [9.146, 5.987, 11.724], [3.192, 5.231, 12.044], [7.376, 3.233, 5.417], [0.946, 4.693, 7.419], [4.4, 3.133, 13.797], [7.82, 3.942, 12.979], [6.876, 3.673, 9.34], [5.668, 2.308, 6.942], [7.439, 2.442, 13.499], [1.068, 3.409, 10.817], [7.638, 4.477, 6.458], [7.533, 4.691, 10.359], [6.978, 2.116, 9.819], [7.037, 1.801, 6.202], [3.736, 7.984, 9.237], [1.208, 0.685, 12.366], [9.958, 10.135, 9.947], [4.227, 7.091, 6.831], [0.634, 2.072, 7.01], [2.06, 8.692, 7.312], [5.97, 0.147, 11.074], [4.618, 4.122, 15.074], [1.799, 4.742, 11.334], [7.957, 1.124, 12.597], [1.381, 2.23, 11.85], [8.597, 6.33, 16.661], [10.15, 5.696, 7.442], [8.292, 5.51, 13.03], [1.544, 3.213, 7.748], [5.978, 0.838, 9.589], [6.539, 0.26, 5.825], [0.088, 8.867, 9.144], [5.784, 6.479, 8.807], [7.687, 3.846, 7.956], [4.573, 2.698, 8.068], [6.257, 7.836, 12.628], [4.816, 7.014, 10.008], [0.469, 8.68, 7.562], [9.09, 5.178, 6.317], [9.108, 8.3, 14.731], [5.279, 3.87, 8.982], [5.04, 8.239, 13.574], [10.352, 9.984, 6.786], [4.058, 3.865, 12.414], [7.472, 10.338, 11.693], [9.738, 0.863, 8.917], [9.449, 6.929, 15.403], [5.798, 6.813, 7.2], [9.119, 5.088, 10.366], [4.536, 1.378, 9.023], [9.944, 0.983, 7.316], [3.575, 8.362, 7.648], [9.253, 5.648, 14.352], [6.461, 5.6, 6.371], [3.396, 1.966, 14.249], [6.073, 9.755, 7.041], [5.806, 2.263, 13.496], [9.519, 5.755, 8.935], [6.605, 8.215, 6.889], [3.15, 3.108, 7.407], [6.627, 10.364, 8.457], [1.504, 2.949, 9.335], [10.481, 7.232, 7.045], [4.928, 1.351, 22.524], [10.163, 5.28, 20.747], [1.426, 8.072, 23.914], [1.423, 9.326, 22.331], [3.704, 9.83, 15.75], [6.675, 5.488, 22.814], [8.031, 10.327, 18.516], [1.428, 6.601, 22.526], [6.674, 4.113, 24.284], [8.422, 9.328, 22.331], [10.175, 5.489, 22.814], [4.928, 2.821, 23.916], [3.124, 7.101, 16.943], [1.269, 4.003, 20.276], [3.28, 1.278, 18.852], [10.268, 2.698, 20.118], [8.425, 6.604, 22.524], [1.363, 5.163, 18.577], [3.196, 10.473, 20.697], [1.429, 4.075, 22.334], [3.387, 7.972, 19.962], [6.631, 0.028, 20.699], [2.989, 6.376, 18.731], [1.568, 9.253, 20.158], [4.988, 3.298, 16.941], [3.177, 1.673, 24.341], [3.175, 4.114, 24.292], [2.652, 2.596, 20.109], [8.557, 3.783, 20.176], [10.171, 1.674, 24.341], [3.177, 6.924, 24.342], [6.648, 5.283, 20.529], [8.168, 2.23, 14.906], [5.543, 9.825, 16.592], [8.254, 2.493, 18.419], [6.675, 9.364, 24.289], [8.426, 1.356, 22.515], [4.926, 6.603, 22.522], [3.071, 2.226, 17.124], [10.173, 0.238, 22.815], [5.052, 4.112, 20.265], [6.674, 6.922, 24.341], [10.175, 6.924, 24.34], [4.932, 9.327, 22.329], [4.923, 4.076, 22.333], [3.175, 0.238, 22.814], [1.146, 7.801, 18.794], [6.503, 8.012, 19.952], [1.425, 1.351, 22.531], [4.976, 9.161, 20.275], [4.927, 8.072, 23.914], [10.195, 10.025, 20.487], [3.176, 9.365, 24.283], [8.426, 2.822, 23.91], [6.714, 1.38, 18.981], [4.937, 2.562, 18.967], [8.426, 4.08, 22.328], [6.68, 1.671, 24.338], [8.425, 8.073, 23.915], [10.174, 4.116, 24.285], [6.678, 0.236, 22.813], [3.184, 5.211, 20.686], [1.788, 10.395, 18.493], [10.176, 6.402, 18.206], [8.263, 9.168, 20.1], [8.911, 7.622, 19.077], [1.426, 2.824, 23.918], [6.59, 10.241, 15.049], [3.176, 5.486, 22.818], [10.17, 9.366, 24.286], [8.818, 4.948, 18.579], [5.923, 7.956, 17.01], [2.583, 10.405, 12.621], [5.813, 7.743, 11.066], [1.736, 8.849, 16.693], [4.59, 5.127, 18.479], [6.56, 4.45, 17.023], [8.622, 3.756, 16.537], [6.789, 2.751, 20.515], [0.203, 10.443, 16.255], [4.324, 6.585, 15.029], [10.552, 2.791, 16.692], [1.444, 1.716, 15.536], [4.928, 10.388, 18.637], [8.937, 10.432, 14.771], [3.034, 6.088, 13.351], [10.082, 1.106, 18.305], [6.873, 6.411, 18.251], [4.43, 10.449, 13.647], [5.983, 1.566, 16.958], [0.304, 0.8, 13.715]]}, "notes_on_the_results": {"known_limit": "Where our DFT code holds a lanthanide's 4f shell in the core, it uses pslibrary's PAW files with an added f projector. That projector was set by agreement with VASP, so a repeat in VASP isn't wholly independent. "}, "run_times": ["melt and quench of 2 cells with the learned potential PET-MAD, 64 runs (163 atoms): 2,043 to 5,479 s each on 4 vCPUs (AMD EPYC, Intel Xeon).", "r²SCAN relaxation in our DFT code, 127 runs (163 atoms): 131 to 1,026 s each on 16 vCPUs (AMD EPYC, Intel Xeon).", "HSE06 single point in our DFT code, 4 runs (163 atoms): 568 to 912 s each on 16 vCPUs (AMD EPYC, Intel Xeon)."]}